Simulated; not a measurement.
{"material": "amorphous Sn₅₉In₄₁ oxide", "family": "amorphous oxide semiconductors", "design": {"base": "Sn", "second": "In", "second_percent": 41, "third": null, "third_percent": 0, "fourth": null, "fourth_percent": 0}, "nominal_atomic_percent": {"In": 14.67, "O": 64.22, "Sn": 21.11}, "method": "One cell of this glass, which learned potentials quenched from the melt and DFT then relaxed. One cell's values scatter about the glass's. Springs kept the hot anions from pairing. So fast a quench leaves more disorder than a real glass has, and the composition may really crystallise or unmix. VASP then calculated the cells in r²SCAN+rVV10 at one k-point, without spin. A cell counts as relaxed if no force is over 0.15 eV/Å. A learned potential proposes how the ions follow a strain or a field, and directions in which it slides are pinned. That can leave one cell's modulus a fifth too high. The moduli are Voigt's averages, an upper bound. Neighbours are counted within 1.32 times the cation's usual distance to its three nearest anions, and their means are over the cations. The mean bond length averages each kind of bond's median. The formation energy is from the elements' crystals and molecules, whose runs had their own cutoff and k-meshes, with no correction. The electrons' responses are plain r²SCAN's. ε∞ is from our DFT code, by perturbation theory on a 3×3×3 mesh, with the cells as VASP had relaxed them. The ions' part of κ is VASP's, with Born charges from a finite field at one k-point. The spectrum is VASP's, of independent electrons on a 3×3×3 mesh, with the empty bands raised by HSE06's shift. Tauc's line is fitted where α is 30,000 to 200,000 per cm, and no gap is given where it ends well below the cells' lowest transitions. The index is at 633 nm, from our DFT code's ε∞, with that spectrum's dispersion.", "check_against_measurements": {"summary": "Against measurements on dense films and bulk glasses of oxides and oxynitrides, this method's mean error, and its root-mean-square error in a change, were: density 1% low and 5% (45 cases); Young's modulus 18% low and 21% (29 cases); index 1% high and 3% (34 cases); dielectric constant κ 3% low and 37% (76 cases); Tauc gap 13% low and 23% (31 cases, and 1 with no value). Over amorphous materials of all sorts, they were 1% high and 2% for 50 bond lengths, and 1% high and 13% for 53 coordination numbers. No formation energy or thermal conductivity was compared. Those cases had ε∞ from VASP's finite field at one k-point, so the index and κ with our DFT code's ε∞ haven't been compared with measurements.", "properties": {"density": {"bar": "met", "least_change_taken_as_resolved": "12%"}, "Young's modulus": {"bar": "missed, with an error in a change of 21% (23% among films), against a bar of 11% and 64% for predicting no change", "least_change_taken_as_resolved": "26%"}, "refractive index": {"bar": "missed, with an error in a change of 4.1% among films, against a bar of 3.5% and 19% for predicting no change", "least_change_taken_as_resolved": "7%"}, "dielectric constant κ": {"bar": "missed, with an error in a change of 37% (45% among films), against a bar of 15% and 90% for predicting no change", "least_change_taken_as_resolved": "57%"}, "mean bond length": {"bar": "missed, with an error in a change of 2.7% among films, against a bar of 2% and 22% for predicting no change", "least_change_taken_as_resolved": "4%"}, "mean coordination number": {"bar": "missed, with an error in a change of 13% (15% among films), against a bar of 10% and 69% for predicting no change", "least_change_taken_as_resolved": "17%"}}}, "atoms_in_the_cell": {"In": 14, "O": 63, "Sn": 21}, "density_g_per_cm3": 6.742, "youngs_modulus_gpa": 119.228, "mean_coordination": 5.8, "mean_bond_length_angstrom": 2.105, "formation_energy_ev_per_atom": -1.768, "static_dielectric_constant": 15.114, "refractive_index": 2.161, "bulk_modulus_gpa": 114.817, "shear_modulus_gpa": 44.926, "electronic_dielectric_constant": 4.396, "hse06_gap_between_levels_at_gamma_ev": 2.095, "failures": [], "structure_from_the_learned_potential": {"cubic_cell_side_angstrom": 10.808, "positions_angstrom": {"In": [[3.88, 2.945, 10.391], [2.194, 1.734, 2.956], [10.506, 6.148, 0.997], [3.594, 10.465, 0.916], [2.94, 6.24, 1.18], [4.12, 1.988, 5.608], [9.346, 1.818, 8.19], [9.459, 4.996, 5.216], [0.173, 10.018, 1.257], [0.174, 5.516, 8.89], [6.636, 9.616, 3.154], [1.896, 0.663, 9.036], [7.804, 4.398, 0.085], [5.425, 6.9, 9.858]], "O": [[0.881, 7.593, 8.086], [0.646, 4.189, 5.158], [3.833, 7.922, 0.031], [2.257, 6.395, 5.723], [2.911, 0.557, 4.621], [8.808, 8.986, 8.043], [4.621, 0.463, 6.958], [8.832, 3.279, 3.995], [5.567, 2.788, 9.104], [5.471, 2.077, 3.974], [6.53, 2.933, 1.103], [7.679, 0.513, 8.021], [3.805, 7.495, 8.133], [8.174, 1.066, 5.228], [3.997, 4.461, 0.996], [7.069, 9.219, 5.208], [9.981, 10.203, 3.188], [2.493, 9.733, 8.006], [10.39, 4.34, 10.6], [1.143, 1.206, 1.255], [7.545, 5.139, 8.925], [10.36, 3.529, 7.686], [3.289, 3.699, 6.427], [10.715, 1.051, 9.537], [7.97, 8.215, 2.332], [8.714, 5.374, 1.743], [10.244, 0.294, 6.765], [2.91, 6.992, 3.146], [8.447, 2.517, 10.017], [9.659, 6.74, 9.865], [10.748, 7.995, 1.892], [0.444, 1.543, 4.239], [7.783, 4.286, 6.264], [7.26, 7.819, 9.951], [5.248, 5.517, 6.073], [9.773, 8.742, 5.488], [2.14, 9.929, 2.42], [4.725, 5.182, 8.758], [4.687, 9.757, 2.596], [1.702, 9.788, 10.539], [6.243, 5.852, 0.718], [0.028, 6.628, 4.346], [1.916, 4.94, 8.08], [8.121, 6.531, 4.405], [5.718, 7.39, 3.484], [1.845, 1.472, 6.995], [1.926, 2.727, 9.78], [7.528, 0.63, 2.636], [1.629, 9.09, 5.239], [6.745, 7.231, 7.28], [5.718, 9.587, 8.575], [8.991, 10.406, 0.243], [5.933, 2.649, 6.537], [4.427, 8.489, 5.435], [6.472, 0.221, 10.524], [3.87, 1.794, 1.58], [1.248, 5.126, 2.077], [3.889, 0.721, 9.871], [9.521, 2.09, 1.616], [1.521, 6.573, 10.486], [3.102, 3.622, 3.616], [9.829, 6.242, 6.989], [6.269, 4.55, 3.462]], "Sn": [[2.229, 8.175, 9.433], [7.053, 2.986, 4.857], [7.081, 6.26, 2.507], [6.312, 7.193, 5.372], [9.592, 8.17, 3.536], [0.523, 7.544, 6.162], [7.8, 1.34, 0.769], [7.756, 9.693, 9.636], [1.358, 3.412, 6.882], [0.137, 2.493, 0.114], [1.851, 5.34, 3.965], [4.973, 3.361, 2.442], [3.223, 8.91, 3.782], [9.341, 1.324, 3.53], [6.232, 4.302, 7.646], [8.475, 10.143, 6.345], [5.641, 0.851, 8.675], [8.388, 6.973, 8.355], [3.535, 5.688, 7.131], [4.28, 9.306, 7.222], [1.085, 0.199, 5.594]]}}, "structure_relaxed_by_dft": {"cubic_cell_side_angstrom": 10.796, "positions_angstrom": {"In": [[3.874, 2.942, 10.378], [2.207, 1.712, 2.946], [10.495, 6.136, 0.994], [3.618, 10.412, 0.888], [2.951, 6.245, 1.181], [4.114, 1.974, 5.596], [9.311, 1.855, 8.164], [9.444, 4.982, 5.217], [0.178, 10.008, 1.248], [0.173, 5.5, 8.874], [6.631, 9.64, 3.177], [1.876, 0.661, 9.018], [7.771, 4.4, 0.087], [5.412, 6.913, 9.843]], "O": [[0.866, 7.589, 8.077], [0.647, 4.177, 5.152], [3.83, 7.972, 0.038], [2.254, 6.383, 5.72], [2.919, 0.516, 4.609], [8.803, 8.977, 8.041], [4.629, 0.455, 6.942], [8.829, 3.276, 3.987], [5.567, 2.783, 9.096], [5.472, 2.043, 3.962], [6.511, 2.93, 1.107], [7.661, 0.517, 8.012], [3.797, 7.486, 8.133], [8.167, 1.06, 5.217], [3.98, 4.453, 1.002], [7.043, 9.216, 5.228], [9.994, 10.199, 3.194], [2.479, 9.725, 7.967], [10.378, 4.338, 10.586], [1.143, 1.211, 1.251], [7.537, 5.137, 8.915], [10.36, 3.549, 7.681], [3.298, 3.695, 6.413], [10.684, 1.078, 9.509], [7.949, 8.217, 2.357], [8.694, 5.371, 1.739], [10.233, 0.305, 6.761], [2.895, 6.993, 3.143], [8.408, 2.525, 9.993], [9.65, 6.732, 9.858], [10.73, 7.988, 1.878], [0.46, 1.543, 4.236], [7.804, 4.227, 6.292], [7.255, 7.813, 9.955], [5.256, 5.51, 6.074], [9.753, 8.738, 5.481], [2.143, 9.912, 2.391], [4.724, 5.173, 8.757], [4.693, 9.732, 2.584], [1.677, 9.786, 10.502], [6.215, 5.861, 0.725], [0.026, 6.619, 4.33], [1.923, 4.937, 8.075], [8.1, 6.51, 4.418], [5.689, 7.363, 3.487], [1.85, 1.469, 6.977], [1.923, 2.728, 9.755], [7.538, 0.639, 2.633], [1.617, 9.066, 5.224], [6.728, 7.229, 7.286], [5.71, 9.564, 8.578], [8.986, 10.395, 0.244], [5.917, 2.638, 6.532], [4.416, 8.474, 5.428], [6.456, 0.214, 10.526], [3.876, 1.773, 1.568], [1.246, 5.111, 2.074], [3.88, 0.711, 9.843], [9.514, 2.096, 1.603], [1.537, 6.569, 10.472], [3.104, 3.608, 3.617], [9.812, 6.24, 6.976], [6.263, 4.53, 3.47]], "Sn": [[2.216, 8.174, 9.413], [7.05, 2.959, 4.856], [7.064, 6.253, 2.514], [6.303, 7.185, 5.369], [9.588, 8.169, 3.526], [0.518, 7.532, 6.15], [7.788, 1.346, 0.765], [7.752, 9.685, 9.631], [1.368, 3.409, 6.874], [0.145, 2.499, 0.115], [1.848, 5.333, 3.959], [4.962, 3.35, 2.448], [3.216, 8.913, 3.777], [9.349, 1.335, 3.518], [6.228, 4.289, 7.642], [8.466, 10.135, 6.349], [5.632, 0.847, 8.666], [8.378, 6.966, 8.351], [3.538, 5.676, 7.125], [4.28, 9.293, 7.213], [1.084, 0.188, 5.588]]}}, "run_times": ["melt and quench on the learned potential PET-MAD-S 1.6, 4 runs (98 atoms): 6,487 to 17,999 s each on 4 vCPUs (AMD EPYC).", "melt and quench on the learned potential PET-MAD-S 1.6, 2 runs (103 atoms): 4,149 to 4,386 s each on 16 vCPUs (AMD EPYC, Intel Xeon).", "r²SCAN response to a field in our DFT code, 4 runs (98 to 103 atoms): 29 to 35 s each on one H100."]}